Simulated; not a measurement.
{"formula": "MgIrAgIn", "space_group": "F-43m", "property": "relaxed structure and formation energy", "method": {"name": "r²SCAN", "program": "our DFT code", "known_error": "On alloys and other crystals with few anions or none in our tests, it missed measured formation enthalpies by 0.05 eV per atom and volumes by 1.5% on average. Its competing phases and elements may have used any of our builds. Put on one zero, their energies agreed within 0.13 meV per atom in nine of ten, but about one magnetic run in fifty ended in another state."}, "notes": ["A learned potential took the relaxation's first steps, and DFT finished it. No distortion of lower symmetry was looked for, except any that an order of spins or orbitals brings, so the crystal may be unstable against one.", "The values with spin–orbit coupling rest on a further run, with no atom moved. All the others leave it out. In our tests on six compounds, our DFT code and VASP differed by 0.01 eV per atom on average in the coupling's effect on the formation energy.", "The hull is built from a list of measured and predicted phases of these elements, in the same method. Most of those were relaxed by a learned potential and then loosely by DFT, which in a few left the potential's cell as it was.", "In our tests the cohesive energies of 22 transition metals missed by 0.4 eV per atom on average, and a compound carries its elements' errors in proportion.", "The states at the Fermi level are averaged over about 0.1 eV.", "The formation energy is relative to hcp Mg, fcc Ir, fcc Ag and tetragonal In.", "Our list of phases has no other structure of this formula, so none was compared."], "structure": {"cell": {"a": 6.483}, "sites": [["Mg", "4a", 0, 0, 0], ["Ir", "4c", 0.25, 0.25, 0.25], ["Ag", "4d", 0.75, 0.75, 0.75], ["In", "4b", 0.5, 0.5, 0.5]], "relaxed_in": "r²SCAN", "before_relaxation": {"source": "a calculated one from the Alexandria database", "space_group": "F-43m", "cell": {"a": 6.542}, "sites": [["Mg", "4a", 0, 0, 0], ["Ir", "4c", 0.25, 0.25, 0.25], ["Ag", "4d", 0.75, 0.75, 0.75], ["In", "4b", 0.5, 0.5, 0.5]]}}, "values": {"formation_energy_eV_per_atom": -0.23, "energy_above_hull_meV_per_atom": 79, "cohesive_energy_eV_per_atom": 3.76, "band_gap_eV": 0.0, "states_at_fermi_level_per_eV_per_atom": 0.39, "unenhanced_sommerfeld_coefficient_mJ_per_K2_per_mol_of_atoms": 0.93, "density_g_per_cm3": 10.71, "volume_Å3_per_atom": 17.03, "magnetic_order": "none", "formation_energy_with_spin_orbit_eV_per_atom": -0.216, "band_gap_with_spin_orbit_eV": 0.0, "states_at_fermi_level_with_spin_orbit_per_eV_per_atom": 0.4, "dimensions_of_bonding": 3, "is_polar": false, "nearest_neighbours_Å": {"Ir–In": 2.81, "Mg–Ag": 2.81}, "neighbours": {"Mg": "4 Ag at 2.81 Å, 4 Ir at 2.81 Å and 6 In at 3.24 Å", "Ir": "4 In at 2.81 Å, 4 Mg at 2.81 Å and 6 Ag at 3.24 Å", "Ag": "4 Mg at 2.81 Å, 4 In at 2.81 Å and 6 Ir at 3.24 Å", "In": "4 Ir at 2.81 Å, 4 Ag at 2.81 Å and 6 Mg at 3.24 Å"}, "lowest_mixture_of_other_formulas": [{"formula": "MgIrIn", "space_group": "P4_2/mmc", "share_of_atoms": 0.75, "formation_energy_eV_per_atom": -0.412, "structure_is_by_analogy": true}, {"formula": "Ag", "share_of_atoms": 0.25}], "energy_above_that_mixture_meV_per_atom": 79}, "notes_on_the_results": {"notes": ["No lower state came from starting with parallel or opposed spins."]}, "run_times": {"relaxation_and_ground_state": ["The learned potential PET-MAD, first guess at the structure, which DFT may not use (4 atoms): 12 s on 4 vCPUs (AMD EPYC).", "Our DFT code, r²SCAN single point, 7 runs: from 7 s (4 atoms, 8×8×8 k-mesh, light settings) to 28 s (8 atoms, 256 k-points, spin-polarised, light settings) on 4 vCPUs (Intel Xeon), summing to 98 s.", "Our DFT code, r²SCAN relaxation, 2 runs (4 atoms, 4 steps): 10 s (8×8×8 k-mesh) and 21 s (15×15×15 k-mesh) on 4 vCPUs (Intel Xeon).", "Our DFT code, r²SCAN single point with band energies (4 atoms, 9×9×9 k-mesh, bands at 108 k-points): 13 s on 4 vCPUs (Intel Xeon).", "Our DFT code, r²SCAN single point with density of states (4 atoms, 2,000 k-points): 18 s on 4 vCPUs (Intel Xeon).", "Our DFT code, r²SCAN+SOC single point with density of states (4 atoms, 2,000 k-points): 12 s on 16 vCPUs (Intel Xeon).", "Together these used 15 vCPU-minutes."]}}